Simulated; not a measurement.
{"formula": "Cr2RhTe6", "space_group": "P-31m", "property": "band gap", "method": {"name": "HSE06, without phonons or spin–orbit coupling", "program": "dft", "known_error": "In our tests HSE06 left no gap in two magnets that are measured to have one of about 1 eV or more."}, "notes": ["The calculation keeps the crystal's symmetry, so it could miss a gap that needs orbitals or charges to order, or atoms to pair.", "The remaining notes are on the crystal's structure and ground state.", "r²SCAN+rVV10 can give a metal moments that are too large, or that the real one lacks, and can choose the wrong order."], "values": {"band_gap_eV": 0.0}, "structure": {"cell": {"a": 6.691, "c": 5.913}, "sites": [["Cr", "2c", "1/3", "2/3", 0], ["Rh", "1a", 0, 0, 0], ["Te", "6k", 0.3293, 0, 0.253]], "relaxed_in": "r²SCAN+rVV10", "starting_structure": "a calculated one from the Alexandria database"}, "ground_state": {"method": "r²SCAN+rVV10", "program": "dft", "energy_above_hull_meV_per_atom": 54, "band_gap_eV": 0.0, "band_gap_with_spin_orbit_eV": 0.0, "magnetic_order": "antiferromagnetic"}, "run_times": {"this_property": ["HSE06 single point with band energies, 2 runs (18 atoms, 48 k-points, bands at 9 k-points, spin-polarised): 96 s to 2.0 min each on 32 vCPUs (AMD EPYC).", "PBEsol+U single point, 6 runs (18 atoms, 12 k-points, spin-polarised): 7 to 21 s each on 4 vCPUs (AMD EPYC), summing to 93 s.", "PBEsol+U search for the lowest filling of the orbitals (18 atoms, 12 k-points, spin-polarised, light settings): 15 s on 4 vCPUs (AMD EPYC).", "Together these used 2.0 vCPU-hours."]}}